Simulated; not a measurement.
{"formula": "Y3As2S", "space_group": "P-3m1", "property": "relaxed structure and formation energy", "method": {"name": "r²SCAN", "program": "dft", "known_error": "On compounds other than oxides and halides in our tests, it missed measured formation enthalpies by 0.06 eV per atom and volumes by 1.6% on average. Its competing phases and elements may have used any of our builds. Put on one zero, their energies agreed within 0.13 meV per atom in nine of ten, but about one magnetic run in fifty ended in another state."}, "notes": ["A learned potential took the relaxation's first steps, and DFT finished it. No distortion of lower symmetry was looked for, except any that an order of spins or orbitals brings, so the crystal may be unstable against one.", "The hull is built from a list of measured and predicted phases of these elements, in the same method. Most of those were relaxed by a learned potential and then loosely by DFT, which in a few left the potential's cell as it was.", "In our tests the cohesive energies of 22 transition metals missed by 0.4 eV per atom on average, and a compound carries its elements' errors in proportion.", "The states at the Fermi level are averaged over about 0.1 eV.", "A label such as Y1 counts that element's sites, in the structure's order.", "The formation energy is relative to hcp Y (ferromagnetic in r²SCAN, unlike the real metal; the moments lower that metal by about 40 meV per Y atom), black As (not its usual form) and orthorhombic S₈."], "structure": {"cell": {"a": 4.057, "c": 9.906}, "sites": [["Y", "1a", 0, 0, 0], ["Y", "2d", "1/3", "2/3", 0.3337], ["As", "2d", "1/3", "2/3", 0.8286], ["S", "1b", 0, 0, 0.5]], "relaxed_in": "r²SCAN", "before_relaxation": {"source": "a calculated one from the Open Quantum Materials Database", "space_group": "P-3m1", "cell": {"a": 4.067, "c": 9.91}, "sites": [["Y", "1a", 0, 0, 0], ["Y", "2d", "1/3", "2/3", 0.334], ["As", "2d", "1/3", "2/3", 0.8291], ["S", "1b", 0, 0, 0.5]]}}, "values": {"formation_energy_eV_per_atom": -1.996, "energy_above_hull_meV_per_atom": 13, "cohesive_energy_eV_per_atom": 5.51, "band_gap_eV": 0.0, "states_at_fermi_level_per_eV_per_atom": 0.25, "unenhanced_sommerfeld_coefficient_mJ_per_K2_per_mol_of_atoms": 0.59, "density_g_per_cm3": 5.28, "volume_Å3_per_atom": 23.53, "magnetic_order": "none", "dimensions_of_bonding": 3, "is_polar": false, "nearest_neighbours_Å": {"Y–As": 2.84, "Y–S": 2.86}, "neighbours": {"Y1": "6 As at 2.89 Å [YAs₆ octahedron]", "Y2": "3 As at 2.84 Å and 3 S at 2.86 Å [YAs₃S₃ octahedron]", "As": "6 Y (3 at 2.84 and 3 at 2.89 Å)", "S": "6 Y at 2.86 Å"}, "lowest_mixture_of_other_formulas": [{"formula": "Y4As3S", "space_group": "I4/mmm", "share_of_atoms": 0.667, "formation_energy_eV_per_atom": -1.969, "structure_is_from": "Alexandria"}, {"formula": "Y2AsS", "space_group": "R-3m", "share_of_atoms": 0.333, "formation_energy_eV_per_atom": -2.073, "structure_is_from": "the Materials Project"}], "energy_above_that_mixture_meV_per_atom": 8}, "notes_on_the_results": {"notes": ["Through its 6 As, Y1 shares edges with 12 Y, and corners with 6 Y (Y–As–Y 179°). Through its 3 As and 3 S, Y2 shares edges with 12 Y, and corners with 6 Y (Y–S/As–Y 179 to 180°).", "The crystal lies 13 meV per atom above another structure of this formula, one from Alexandria in space group Immm. That structure has a formation energy of −2.009 eV per atom and 23.5 Å³ per atom, and is listed with 6 atoms in its primitive cell. On its own mesh of k-points, that structure's gap is zero in r²SCAN.", "No lower state came from starting with parallel spins."]}, "run_times": {"relaxation_and_ground_state": ["The learned potential PET-MAD, first guess at the structure, which DFT may not use (6 atoms): 9 s on 4 vCPUs (AMD EPYC).", "r²SCAN single point, 5 runs (6 atoms): from 6 s (243 k-points, light settings) to 11 s (576 k-points) on 4 vCPUs (AMD EPYC), summing to 43 s.", "r²SCAN relaxation (6 atoms, 243 k-points, 5 steps): 12 s on 4 vCPUs (AMD EPYC).", "r²SCAN single point with band energies (6 atoms, 400 k-points, bands at 206 k-points): 14 s on 4 vCPUs (AMD EPYC).", "Together these used 5.2 vCPU-minutes."]}}